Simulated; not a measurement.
{"reaction": "[Ti(OH)₄(H₂O)₂] + C₃H₇NO₂ ⇌ [Ti(C₃H₆NO₂)(OH)₃(H₂O)] + 2 H₂O", "what": "Exchange of hydroxide, oxide or water for C₃H₇NO₂, to give Ti(IV) with 1 × β-alaninate, at a net charge of 0", "ligand": {"name": "β-alaninate", "as_a_neutral_molecule": "C₃H₇NO₂", "SMILES_without_its_movable_protons,_and_with_its_donors_numbered": "[NH2:1]CCC([O-:2])=[O:3]"}, "about": "An equilibrium in water at 25 °C and infinite dilution, of the sort that decides what wet etches, cleans and polishes dissolve and keep in solution. A complex here has one central atom, and is given in its lowest form found, with whatever number of bound waters that has. Ions and ligands are crossed to fill series, so many of these species would really precipitate, polymerise or react further, or form too slowly to be seen, and none of that is considered.", "series": ["Exchange of hydroxide, oxide or water for C₃H₇NO₂, to give M(IV) with 1 × β-alaninate, at a net charge of 0", "Exchange of hydroxide, oxide or water for L, with a charge of 0, to give Ti(IV) with 1 × L, at a net charge of 0", "Exchange of hydroxide, oxide or water for C₃H₇NO₂, to give Ti(IV) with n × β-alaninate, at a net charge of 0", "Exchange of hydroxide, oxide or water for C₃H₇NO₂, to give Ti(IV) with 1 × β-alaninate, at a net charge of q"], "method": {"solvent": "There are two models of the water, both inside a continuum. The fuller one gives each solute 12 explicit outer waters, beyond any that are bound to its centre. The other has no outer waters. The continuum has no hydrogen bonds, and hydrates small or highly charged ions too weakly, so without outer waters a reaction that neutralises charge is often too favourable by many powers of ten.", "structures": "The learned potential OrbMol-v2, with a cheap continuum and corrections from DFT, searched the number of bound waters, the donors, the protons' places, the shape and the conformation. The lowest forms were then relaxed in B3LYP-D4 by PySCF, in C-PCM water with SMD's radii, with def2-SVP on H to F, def2-TZVP on heavier atoms (less the main groups' f functions), and diffuse functions on N, chalcogens and halogens. They were ranked by their free energy in ωB97M-V, the main method, less 8 kJ/mol for each bound water, which is our estimate of its gain from outer waters. The lowest was given outer waters, as were any close second and any likely form with one or two more bound waters, which may last only among outer ones. The lowest of those was then taken, by that method and the potential's vibrations, or by DFT's own where those were in doubt. It's used in every method. The model with no outer waters uses the form from which that cluster was begun, which needn't be its own lowest. Except under its clusters, a species is described below as it is with no outer waters.", "outer_waters": "The learned potential searched about 250 arrangements of the outer waters on that form, and B3LYP-D4 relaxed the whole of the likeliest cluster in which the solute keeps its protons and ligands. Its vibrations are from one-sided differences of DFT's forces, less the potential's estimate of their anharmonic error. A solute X has the chemical potential of X(H₂O)₁₂, less that of (H₂O)₁₂ at a twelfth of the liquid's concentration. One minimum so stands for the liquid's many arrangements. Bound waters may come off as it relaxes, which leaves more than 12 outer ones, and those further ones are subtracted at water's own chemical potential. The solute's conformation isn't searched again among the waters, so it may keep an inner hydrogen bond that they would really open. A free ligand, or an ion with only water's ligands, usually has the mean of two or three independent searches. Any CCSD(T) value with outer waters is ωB97M-V's, plus what CCSD(T) changes in the reaction without them, in which each proton is for this counted as H₃O⁺ less H₂O. There is none if a species has another form among the waters.", "free_energies": "All methods share the terms for nuclear motion: a rigid rotor with B3LYP-D4's unscaled harmonic vibrations, from differences of its forces, with Grimme's free-rotor entropy for modes under about 100 cm⁻¹. Small imaginary wavenumbers, which waters' nearly free turns often give, count as real. The terms include the spin's multiplicity and the symmetry number, which for a complex and its clusters is that of its donors on the nearest ideal polyhedron, halved if it's chiral and its ligand isn't. A linear complex has the whole molecule's, if that is larger. Other forms, conformers and orbital degeneracy aren't counted. Solutes are at 1 mol/L, and water is the pure liquid.", "stand_ins": "So it searched again, with a closed-shell element standing in for the centre, for the outer waters of [Ti(OH)₄(H₂O)₂], and for the outer waters of [Ti(C₃H₆NO₂)(OH)₃(H₂O)]. DFT relaxed both results with the real element, and the second was taken if it was clearly lower or a new form.", "energies": "Final energies are single points by PySCF, in the def2-TZVPD basis with density fitting, in SMD's continuum of water at 25 °C, with SMD18's radii for Br and I and at least 2 Å for each metal. Elements past Kr have def2's scalar-relativistic core potentials, and there is no other relativity, no spin–orbit coupling and no counterpoise correction. The second continuum is C-PCM, with 1.2 times the van der Waals radii (1.32 Å for H, and at least 2.4 Å for metals) and no surface tensions. The values in a vacuum are on the same structures. There most ions with two or more negative charges don't bind their last electrons, which only the basis holds in. CCSD(T) is a composite estimate of its basis limit in a vacuum, with ωB97M-V's solvation energy added: Hartree–Fock in quadruple zeta, MP2's correlation extrapolated from triple and quadruple zeta (both by PySCF), and Psi4's DLPNO-CCSD(T) less its local MP2 in triple zeta, with its normal cut-offs, but for a tight one on pairs and looser ones on triples. The bases are jun-cc-pV(n+d)Z for H, B to F and Al to Cl, cc-pwCVnZ for the d block, and aug-cc-pwCVnZ less its highest diffuse shell for the heavier p block, with core potentials from Cu on. The d block's outer cores and the heavier p block's d shells are correlated, and other cores are frozen. On 14 small reactions of ours, the local approximation was 0.014 eV (0.6% of their mean size) from canonical CCSD(T) on average, and at most 0.04 eV (3%), and bound every complex a little too weakly. The local approximation can err more for a metal's oxo ions than for other species. On seven such reactions it was within 0.04 eV of canonical CCSD(T) for four, and off by 1.0, 2.2 and 2.3 powers of ten for the rest, the last being for HMnO₄'s pKa with no outer waters, which it puts at −2.0 against the canonical −4.3 (about 50% off).", "water": "With outer waters, a water molecule's chemical potential is the step from (H₂O)₁₂ to (H₂O)₁₃, by the means of about 16 searches of each. Without them, it's that of one molecule in the continuum, at 55.34 mol/L.", "properties": "Charges, spins and Wiberg's bond orders are of ωB97M-V's orbitals in SMD, in intrinsic atomic orbitals that are built on the free atoms' Hartree–Fock orbitals. The frontier levels are that calculation's too, where the lowest empty one is often a diffuse state, and the dipole is about the centre of mass.", "tests": "Of 464 species that were searched again with twice the starts, 13 came out over 14 kJ/mol lower with outer waters, which is 2.5 powers of ten in a constant, and 13 as much higher. The largest fall was 25 kJ/mol. Of 925 searches of outer waters on ions that had several, 1 ended over 25 kJ/mol above their middle one, or the lower of two. Such a stray is left out, but wouldn't be noticed in a complex with a ligand, which nearly always has only one. In 189 reactions with no outer waters, ωB97M-V/def2-QZVPPD was 2.9 kJ/mol from the main method on average (4.2% of their free energies' mean size). In 189 reactions with no outer waters, ωB97M-V by Psi4 was 0.9 kJ/mol from the main method on average (1.3% of their free energies' mean size).", "runs": "The runs below include those on rival forms, whose warnings needn't apply to the forms that are used."}, "results": [{"model": "with 12 outer waters", "equation": "[Ti(OH)₄(H₂O)₂] + C₃H₇NO₂ ⇌ [Ti(C₃H₆NO₂)(OH)₃(H₂O)] + 2 H₂O", "known_error": "We found too few measured constants of this sort to check it. As a rough guide, this is the check of our binding constants. Against 553 binding constants that were measured, or follow from measured constants, ωB97M-V's values with 12 outer waters were 2.5 powers of ten off on average (50% of their mean size), with a mean error of +1.8.", "scatter": "Independent searches of one solute's outer waters scatter by about 6 kJ/mol, which here is a standard deviation of about 1.4 in the value.", "log₁₀ K of exchange": {"ωB97M-V": 4.5, "PBE0-D3(BJ)": 5.0, "r²SCAN-D4": 2.9, "CCSD(T)": 5.9}, "agreement": "The 4 methods agree in sign, and span 3.0, or 67% of ωB97M-V's value. They share the structures and the model of the water, whose errors aren't in that spread."}, {"model": "with no outer waters", "equation": "[Ti(OH)₄(H₂O)₂] + C₃H₇NO₂ ⇌ [Ti(C₃H₆NO₂)(OH)₃(H₂O)] + 2 H₂O", "known_error": "We found too few measured constants of this sort to check it. As a rough guide, this is the check of our binding constants. Against 553 binding constants that were measured, or follow from measured constants, ωB97M-V's values with no outer waters were 9.3 powers of ten off on average (185% of their mean size), with a mean error of +9.3.", "log₁₀ K of exchange": {"ωB97M-V": 5.3, "PBE0-D3(BJ)": 5.2, "r²SCAN-D4": 3.8, "LC-ωPBE-D3(BJ)": 6.1, "CCSD(T)": 6.7}, "agreement": "The 5 methods agree in sign, and span 2.9, or 55% of ωB97M-V's value. They share the structures and the model of the water, whose errors aren't in that spread.", "in_another_continuum": {"ωB97M-V in C-PCM": 6.7}}], "free_energy's_parts_kJ_per_mol": {"ωB97M-V energy in a vacuum": -103.5, "ωB97M-V SMD solvation": 79.3, "B3LYP-D4 nuclear motion, with spin and symmetry": -5.9, "total with no outer waters": -30.1, "ωB97M-V change to the model with outer waters": 4.4, "total with 12 outer waters": -25.6}, "species": [{"species": "[Ti(OH)₄(H₂O)₂]", "spin": "singlet", "coordination_number": 6, "shape": "distorted octahedral", "opposite_each_other": ["H₂O and OH", "H₂O and OH", "OH and OH"], "bonds_to_the_centre": [{"donor": "OH", "B3LYP-D4_lengths_Å": [1.843, 1.851, 1.873, 1.9], "ωB97M-V_bond_orders": [0.96, 0.92, 0.86, 0.77]}, {"donor": "H₂O", "B3LYP-D4_lengths_Å": [2.32, 2.424], "ωB97M-V_bond_orders": [0.22, 0.17]}], "ωB97M-V_charges_e": {"Ti": 1.49, "OH, on average": -0.43, "H₂O, on average": 0.12}, "most_positive_proton": {"on": "O", "ωB97M-V_charge_e": 0.427, "B3LYP-D4_bond_length_Å": 0.97}, "ωB97M-V_levels_eV": {"highest filled": -10.737, "lowest empty": 0.595}, "ωB97M-V_dipole_D": 10.85, "ωB97M-V_SMD_solvation_energy_kJ_per_mol": -156.3, "CCSD_T1_diagnostic": 0.0224, "B3LYP-D4_zero_point_energy_kJ_per_mol": 260.5, "symmetry_number": 2, "searched": {"relaxations by the learned potential": 264, "constitutions ranked by DFT": 17, "forms that DFT began to relax": 7}, "other_forms": [{"form": "[Ti(OH)₄]", "spin": "singlet", "shape": "tetrahedral", "donors": {"OH": 4}, "free_energy_above_it_with_no_outer_waters_kJ_per_mol": {"ωB97M-V": -23.2, "PBE0-D3(BJ)": -31.7, "r²SCAN-D4": -17.3, "LC-ωPBE-D3(BJ)": -33.4}}, {"form": "[Ti(OH)₄(H₂O)]", "spin": "singlet", "shape": "trigonal bipyramidal", "donors": {"OH": 4, "H₂O": 1}, "free_energy_above_it_with_no_outer_waters_kJ_per_mol": {"ωB97M-V": -15.1, "PBE0-D3(BJ)": -18.9, "r²SCAN-D4": -11.7, "LC-ωPBE-D3(BJ)": -19.8}}], "forms_compared_with_outer_waters": {"about": "Each is from its own search, and as DFT left it. Their free energies are by ωB97M-V and the learned potential's vibrations, and are unsure by about 10 kJ/mol. ", "forms": [{"form": "[Ti(OH)₄(H₂O)₂]", "spin": "singlet", "shape": "octahedral", "donors": {"OH": 4, "H₂O": 2}, "free_energy_kJ_per_mol": 0}, {"form": "[Ti(OH)₄(H₂O)]", "spin": "singlet", "shape": "trigonal bipyramidal", "donors": {"OH": 4, "H₂O": 1}, "free_energy_kJ_per_mol": 0}, {"form": "[Ti(OH)₄]", "spin": "singlet", "shape": "tetrahedral", "donors": {"OH": 4}, "free_energy_kJ_per_mol": 4}]}, "its_clusters_with_outer_waters": [{"hydrogen_bonds_given_to_the_outer_waters": 8, "hydrogen_bonds_taken_from_them": 6, "ωB97M-V_charge_on_them_e": 0.03, "B3LYP-D4_bonds_to_the_centre_Å": {"OH": [1.845, 1.846, 1.859, 1.969], "H₂O": [2.232, 2.536]}, "ωB97M-V_chemical_potential_less_that_with_no_outer_waters_kJ_per_mol": 7.1}, {"hydrogen_bonds_given_to_the_outer_waters": 6, "hydrogen_bonds_taken_from_them": 6, "ωB97M-V_charge_on_them_e": 0.01, "B3LYP-D4_bonds_to_the_centre_Å": {"OH": [1.823, 1.834, 1.872, 1.958], "H₂O": [2.372, 2.415]}, "ωB97M-V_chemical_potential_less_that_with_no_outer_waters_kJ_per_mol": -1.8}]}, {"species": "C₃H₇NO₂", "spin": "singlet", "the_ligands'_movable_protons_are_on": {"amine N": 1}, "most_positive_proton": {"on": "N", "ωB97M-V_charge_e": 0.381, "B3LYP-D4_bond_length_Å": 1.027}, "ωB97M-V_most_negative_donor's_charge_e": -0.76, "ωB97M-V_levels_eV": {"highest filled": -9.791, "lowest empty": 1.087}, "ωB97M-V_dipole_D": 16.39, "ωB97M-V_SMD_solvation_energy_kJ_per_mol": -177.6, "CCSD_T1_diagnostic": 0.0147, "B3LYP-D4_zero_point_energy_kJ_per_mol": 287.7, "symmetry_number": 1, "searched": {"relaxations by the learned potential": 352, "constitutions ranked by DFT": 4, "forms that DFT began to relax": 11}, "its_clusters_with_outer_waters": [{"hydrogen_bonds_given_to_the_outer_waters": 2, "hydrogen_bonds_taken_from_them": 5, "ωB97M-V_charge_on_them_e": -0.2, "ωB97M-V_chemical_potential_less_that_with_no_outer_waters_kJ_per_mol": -11.3}, {"hydrogen_bonds_given_to_the_outer_waters": 1, "hydrogen_bonds_taken_from_them": 4, "ωB97M-V_charge_on_them_e": -0.18, "ωB97M-V_chemical_potential_less_that_with_no_outer_waters_kJ_per_mol": -4.4}, {"hydrogen_bonds_given_to_the_outer_waters": 2, "hydrogen_bonds_taken_from_them": 5, "ωB97M-V_charge_on_them_e": -0.21, "ωB97M-V_chemical_potential_less_that_with_no_outer_waters_kJ_per_mol": -8.9}]}, {"species": "[Ti(C₃H₆NO₂)(OH)₃(H₂O)]", "spin": "singlet", "coordination_number": 6, "shape": "distorted octahedral", "opposite_each_other": ["H₂O and OH", "OH and amine N of C₃H₆NO₂", "OH and carboxyl O of C₃H₆NO₂"], "bonds_to_the_centre": [{"donor": "carboxyl O of C₃H₆NO₂", "B3LYP-D4_lengths_Å": [2.002], "ωB97M-V_bond_orders": [0.5]}, {"donor": "amine N of C₃H₆NO₂", "B3LYP-D4_lengths_Å": [2.252], "ωB97M-V_bond_orders": [0.34]}, {"donor": "OH", "B3LYP-D4_lengths_Å": [1.839, 1.852, 1.857], "ωB97M-V_bond_orders": [0.97, 0.93, 0.92]}, {"donor": "H₂O", "B3LYP-D4_lengths_Å": [2.282], "ωB97M-V_bond_orders": [0.22]}], "ωB97M-V_charges_e": {"Ti": 1.46, "C₃H₆NO₂": -0.42, "OH, on average": -0.39, "H₂O": 0.14}, "most_positive_proton": {"on": "O", "ωB97M-V_charge_e": 0.431, "B3LYP-D4_bond_length_Å": 0.971}, "ωB97M-V_levels_eV": {"highest filled": -10.088, "lowest empty": 0.531}, "ωB97M-V_dipole_D": 17.07, "ωB97M-V_SMD_solvation_energy_kJ_per_mol": -193.1, "CCSD_T1_diagnostic": 0.0215, "B3LYP-D4_zero_point_energy_kJ_per_mol": 426.9, "symmetry_number": 0.5, "searched": {"relaxations by the learned potential": 220, "constitutions ranked by DFT": 32, "forms that DFT began to relax": 9}, "other_forms": [{"form": "[Ti(C₃H₇NO₂)(OH)₄]", "spin": "singlet", "shape": "trigonal bipyramidal", "donors": {"carboxyl O of C₃H₇NO₂": 1, "OH": 4}, "the_ligands'_movable_protons_are_on": {"amine N": 1}, "free_energy_above_it_with_no_outer_waters_kJ_per_mol": {"ωB97M-V": -2.7, "PBE0-D3(BJ)": -8.5, "r²SCAN-D4": -10.5, "LC-ωPBE-D3(BJ)": -3.1}}], "B3LYP-D4_harmonic_wavenumbers_cm⁻¹": "49 70 109 126 147 160 180 200 212 218 232 248 249 261 275 289 295 319 341 402 477 496 512 525 556 593 598 613 637 664 672 726 888 899 991 1012 1092 1127 1162 1281 1312 1334 1390 1402 1425 1477 1573 1588 1636 3039 3055 3113 3124 3463 3535 3756 3792 3798 3817 3832", "B3LYP-D4_atoms_Å": "Ti 0.000 0.000 0.000; N -0.727 -0.121 -2.128; C -1.967 0.570 -2.537; C -3.144 0.194 -1.647; C -3.023 0.682 -0.216; O -1.831 0.755 0.291; O -4.029 0.987 0.438; H -0.826 -1.124 -2.313; H 0.038 0.192 -2.730; H -1.784 1.654 -2.492; H -2.209 0.321 -3.582; H -3.248 -0.906 -1.608; H -4.079 0.585 -2.071; O 0.644 0.621 1.628; O 1.630 -0.451 -0.753; O -0.601 -1.681 0.442; O 0.395 2.135 -0.700; H -0.061 -2.462 0.245; H 0.973 2.227 -1.474; H -0.397 2.658 -0.903; H 1.826 -0.763 -1.648; H 1.006 1.515 1.724", "forms_compared_with_outer_waters": {"about": "Each is from its own search, and as DFT left it. Their free energies are by ωB97M-V and the learned potential's vibrations, and are unsure by about 10 kJ/mol. ", "forms": [{"form": "[Ti(C₃H₆NO₂)(OH)₃(H₂O)]", "spin": "singlet", "shape": "octahedral", "donors": {"amine N of C₃H₆NO₂": 1, "carboxyl O of C₃H₆NO₂": 1, "OH": 3, "H₂O": 1}, "free_energy_kJ_per_mol": 0}, {"form": "[Ti(C₃H₇NO₂)(OH)₄]", "spin": "singlet", "shape": "trigonal bipyramidal", "donors": {"carboxyl O of C₃H₇NO₂": 1, "OH": 4}, "the_ligands'_movable_protons_are_on": {"amine N": 1}, "free_energy_kJ_per_mol": 11}, {"form": "[Ti(C₃H₇NO₂)(OH)₄(H₂O)]", "spin": "singlet", "shape": "octahedral", "donors": {"carboxyl O of C₃H₇NO₂": 1, "OH": 4, "H₂O": 1}, "the_ligands'_movable_protons_are_on": {"amine N": 1}, "free_energy_kJ_per_mol": 16}]}, "its_clusters_with_outer_waters": [{"hydrogen_bonds_given_to_the_outer_waters": 6, "hydrogen_bonds_taken_from_them": 6, "ωB97M-V_charge_on_them_e": -0.03, "B3LYP-D4_bonds_to_the_centre_Å": {"carboxyl O of C₃H₆NO₂": [2.003], "amine N of C₃H₆NO₂": [2.261], "OH": [1.806, 1.879, 1.894], "H₂O": [2.196]}, "ωB97M-V_chemical_potential_less_that_with_no_outer_waters_kJ_per_mol": -19.1}], "the_first_cluster's_B3LYP-D4_atoms_Å": "Ti 0.000 0.000 0.000; N -0.583 -0.385 -2.150; C -1.782 0.245 -2.739; C -3.039 0.010 -1.901; C -2.982 0.682 -0.547; O -1.934 0.492 0.169; O -3.926 1.388 -0.134; H -0.669 -1.403 -2.222; H 0.226 -0.132 -2.724; H -1.587 1.322 -2.833; H -1.956 -0.149 -3.752; H -3.173 -1.072 -1.728; H -3.920 0.371 -2.447; O 0.429 0.656 1.708; O 1.775 -0.097 -0.654; O -0.278 -1.724 0.460; O 0.016 2.046 -0.799; H 0.401 -2.313 0.895; H 0.838 2.389 -1.215; H -0.291 2.765 -0.188; H 1.968 0.158 -1.586; H 0.842 1.537 1.858; O 1.698 3.093 2.156; H 2.075 3.140 3.047; H 2.424 2.774 1.564; O 1.630 -3.123 1.749; H 2.376 -2.851 1.164; H 1.643 -2.460 2.481; O 3.350 1.940 0.325; H 2.836 1.136 0.056; H 4.259 1.643 0.481; O -6.245 1.881 -1.541; H -6.066 2.665 -2.080; H -5.395 1.700 -1.075; O 3.477 -2.114 -0.046; H 2.886 -1.349 -0.273; H 4.262 -1.716 0.359; O 0.767 5.445 -1.069; H 0.213 5.054 -0.358; H 1.207 6.204 -0.657; O -3.012 3.043 1.859; H -3.413 2.458 1.166; H -3.723 3.631 2.156; O 2.286 3.279 -1.857; H 2.822 2.991 -1.087; H 1.850 4.127 -1.597; O -1.636 1.212 3.528; H -0.936 0.946 2.893; H -2.171 1.860 3.024; O 1.427 -1.056 3.574; H 2.266 -0.682 3.882; H 1.081 -0.402 2.913; O -0.615 4.023 0.918; H -1.478 3.746 1.312; H 0.093 3.762 1.544; O 2.059 0.870 -3.233; H 2.165 1.799 -2.933; H 2.862 0.664 -3.734"}], "run_times": ["a search by a learned potential (OrbMol-v2, with a cheap continuum), with single points by B3LYP-D4 in C-PCM water in PySCF, 3 runs (3 to 18 atoms): 18 to 147 s each on 8 vCPUs (AMD EPYC).", "relaxation of the likeliest forms by B3LYP-D4 in C-PCM water, in PySCF, 3 runs (15 to 25 atoms): 50 to 803 s each on 8 vCPUs (AMD EPYC, Intel Xeon).", "a search by a learned potential (OrbMol-v2, with a cheap continuum), with single points and forces by B3LYP-D4 in C-PCM water in PySCF, 2 runs (13 to 18 atoms): 146 s each on 8 vCPUs (AMD EPYC, Intel Xeon).", "relaxation of the likeliest forms by B3LYP-D4 in C-PCM water, in PySCF, 3 runs (3 to 13 atoms): 17 to 253 s each on 4 vCPUs (AMD EPYC, Intel Xeon).", "vibrations by B3LYP-D4 in C-PCM water, in PySCF, 4 runs (3 to 13 atoms): 5 to 366 s each on 4 vCPUs (AMD EPYC).", "def2-TZVPD single points in PySCF, in four functionals in SMD water, and in ωB97M-V also in C-PCM and a vacuum, 11 runs (3 to 25 atoms): 11 to 1,328 s each on 4 vCPUs (AMD EPYC, Intel Xeon).", "vibrations by B3LYP-D4 in C-PCM water, in PySCF, 3 runs (15 to 22 atoms): 216 to 632 s each on 16 vCPUs (AMD EPYC, Intel Xeon).", "a search for forms with more bound waters by a learned potential (OrbMol-v2, with a cheap continuum), with single points by B3LYP-D4 in C-PCM water in PySCF, 2 runs (18 to 28 atoms): 66 to 175 s each on 8 vCPUs (AMD EPYC, Intel Xeon).", "a search of outer waters by a learned potential (OrbMol-v2, with a cheap continuum), 14 runs (45 to 61 atoms): 400 to 1,424 s each on 32 vCPUs (AMD EPYC, Intel Xeon).", "relaxation with outer waters by B3LYP-D4 in C-PCM water, in PySCF, 25 runs (45 to 61 atoms): 397 to 1,837 s each on 16 vCPUs (AMD EPYC, Intel Xeon).", "a search of outer waters by a learned potential (OrbMol-v2, with a cheap continuum), with a closed-shell stand-in for the centre, 11 runs (45 to 61 atoms): 612 to 1,922 s each on 32 vCPUs (AMD EPYC, Intel Xeon).", "def2-TZVPD single points in PySCF, in three functionals in SMD water, 11 runs (45 to 51 atoms): 658 to 1,201 s each on 16 vCPUs (AMD EPYC, Intel Xeon).", "vibrations with outer waters by B3LYP-D4 in C-PCM water, in PySCF, 10 runs (49 to 58 atoms): 1,324 to 3,832 s each on 32 vCPUs (AMD EPYC, Intel Xeon).", "a search by a learned potential (OrbMol-v2, with a cheap continuum), with single points and forces by B3LYP-D4 in C-PCM water in PySCF (28 atoms): 782 s on 16 vCPUs (AMD EPYC).", "def2-TZVPD single points in PySCF, in three functionals in SMD water, 3 runs (58 to 61 atoms): 1,003 to 1,126 s each on 32 vCPUs (AMD EPYC, Intel Xeon)."]}